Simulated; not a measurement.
{"formula": "LaMn3Cr4O12", "space_group": "Im-3", "property": "orbital make-up of the electronic states", "method": {"name": "r²SCAN+U (U = 1.7 eV on Mn and 1 eV on Cr), with Löwdin's projections of the states", "program": "our DFT code", "known_error": "In our tests on eleven compounds of Cr to Ni, VASP's U, which acts on other orbitals than our DFT code's, gave the d states 1 to 9 points more of the valence edge, in one made the lowest empty state another band's, and moved the d states' centre up by up to 0.4 eV and the anion's p down by up to 0.6 in the five where those were compared, while another choice of orbitals often changes a share by 10 to 60% of itself."}, "notes": ["Our DFT code projects the states on free atoms' orbitals, made orthogonal by Löwdin's method, and our own script averages over energy, so counts and shares are approximate.", "A shell's centre is the mean energy of the middle 80% of its filled states, over all its element's atoms, and its marks are the means around their 10% and 90% points. Its count includes its share of the bonds, so a formally empty shell has one too.", "What a shell has below the lowest energy that is counted, as in the 2s bands of N, O and F, is left out, so its count can be short.", "Energies are from the valence-band top, and states are counted down to −12 eV. A shell may have gaps between its marks, so its centre is a mean and needn't be a level. Weight in a distant band can pull a mark far out, and the centre too.", "The U lowers the filled states of the shell that it acts on and raises the empty ones, so these figures depend on its size.", "The shares of the highest filled and the lowest empty state are means over any states that are degenerate with them. Those within 0.3 eV can differ, since a flatter band nearby can outweigh that state.", "The rest of the states lies in shells that aren't named, such as most elements' outer s, or in no orbital, as between the atoms. Most metals' empty p shells aren't projected on, so their neighbours' counts and shares take in part of that weight.", "The d shell of La is wide enough to take in part of the neighbours' states, so its weight in the filled states can be too high.", "The f shell of La is empty in the free atom, so its count is mixed in from other states, and its weight in the filled states depends much on the projection.", "The remaining notes are on the crystal's structure and ground state.", "In our tests on oxides, the gap in r²SCAN with a U missed measured ones by 0.5 eV on average, and was about as often too wide as too narrow.", "r²SCAN+U can choose the wrong magnetic order, or give one to a crystal that really has none."], "caution": "The crystal's structure or ground state is in some doubt; see the notes after the results.", "values": {"filled_shells": {"La 5d": {"electrons_per_atom": 1.1, "centre_eV": -3.9, "lower_mark_eV": -6.1, "upper_mark_eV": -1.5}, "La 4f": {"electrons_per_atom": 0.2, "centre_eV": -2.68, "lower_mark_eV": -5.4, "upper_mark_eV": -0.7}, "Mn 3d": {"electrons_per_atom": 4.9, "centre_eV": -3.98, "lower_mark_eV": -5.9, "upper_mark_eV": -1.9}, "Cr 3d": {"electrons_per_atom": 4.1, "centre_eV": -2.4, "lower_mark_eV": -5.5, "upper_mark_eV": -0.3}, "O 2p": {"electrons_per_atom": 5.0, "centre_eV": -3.62, "lower_mark_eV": -5.8, "upper_mark_eV": -1.4}}, "shares_within_0.3_eV_of_the_valence_band_top_percent": {"Cr 3d": 51, "O 2p": 44, "Mn 3d": 1, "the rest": 3}, "shares_within_0.3_eV_of_the_conduction_band_bottom_percent": {"Mn 3d": 45, "O 2p": 34, "Cr 3d": 12, "La 5d": 1, "the rest": 7}, "shares_of_the_highest_filled_state_percent": {"Cr 3d": 53, "O 2p": 44, "La 5d": 1, "the rest": 2}, "shares_of_the_lowest_empty_state_percent": {"Mn 3d": 45, "O 2p": 31, "Cr 3d": 14, "La 5d": 2, "the rest": 8}}, "structure": {"cell": {"a": 7.409}, "sites": [["La", "2a", 0, 0, 0], ["Mn", "6b", 0, 0.5, 0.5], ["Cr", "8c", 0.25, 0.25, 0.25], ["O", "24g", 0, 0.1772, 0.3098]], "relaxed_in": "r²SCAN+U (U = 1.7 eV on Mn and 1 eV on Cr)", "starting_structure": "a calculated one from the Materials Project"}, "ground_state": {"method": "r²SCAN+U", "program": "our DFT code", "energy_above_hull_meV_per_atom": 0, "magnetic_order": "antiferromagnetic"}, "notes_on_the_results": {"notes": ["The remaining notes are on the crystal's structure and ground state.", "The electrons with a U may settle in several states, and this is the lowest that a search found in this cell."]}, "run_times": {"this_property": ["Our DFT code, r²SCAN+U single point with density of states (40 atoms, 4×4×4 k-mesh, 8×8×8 k-mesh for the density of states, spin-polarised): 2.0 min on 16 vCPUs (AMD EPYC)."]}}